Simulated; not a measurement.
{"film": "RuAl", "face": "RuAl(110)", "precursor": "Ru(C6H6)(chd)", "co_reactants": ["Al(CH3)2Cl", "H2"], "abbreviations": {"chd": "1,3-cyclohexadiene, C6H8", "C6H6": "benzene, C6H6"}, "about": "A calculated cycle of thermal atomic layer deposition (ALD), in growth on one face of the film itself, so it says nothing of nucleation on another material. Its values are calculated, and use a measurement only where they say so. The precursor and the process may never have been tried, and volatility wasn't calculated. * marks an adsorbed species, (g) a gas and (s) a solid. Formulas show which atoms are joined, and no multiple bonds.", "caveat": "In rev-vdW-DF2's tests of this slab with Cl, CO and an adatom, a finer k-mesh than the energies' moved an energy of adsorption by up to 0.007 eV (0.4%), a wider cell (where the site was the same) by 0.01 eV (0.6%), and more held layers by 0.05 eV (2.7%), where the percentages are of those energies' mean size. The clean slab has no moment in rev-vdW-DF2, but r²SCAN+rVV10 has a magnetic state that is 1 meV an atom lower, which isn't used.", "series": ["Thermal ALD on RuAl(110) with Al(CH3)2Cl and then H2, in which the metal's precursor changes", "Thermal ALD on RuAl(110) from Ru(C6H6)(chd), in which the co-reactant changes", "Thermal ALD from Ru(C6H6)(chd) and Al(CH3)2Cl and then H2, in which the film or its face changes"], "conditions": "Ru(C6H6)(chd) at 10 Pa for 2 s, then Al(CH3)2Cl at 100 Pa for 10 s, then H2 at 100 Pa for 10 s, each followed by 5 s in vacuum. Single Al(CH3)2Cl units are in equilibrium with larger molecules, which are taken to land as such units with no barrier.", "method": {"slab": "The slab was cut from the crystal at rev-vdW-DF2's lattice (a = 2.993 Å), and is 6.3 Å thick, with its lowest 50% of atoms held and Al and Ru outermost. In rev-vdW-DF2 its surface energy is 42% above that of the lowest face that was tried, (100), at chemical potentials midway between those of the film's equilibria with its two neighbouring solids.", "dft": "Plane-wave PAW DFT in our DFT code. Each adsorbed fragment and each step was calculated alone on a slab about 11 to 14 Å wide. Learned potentials proposed poses and paths, and rev-vdW-DF2 gave the structures and the adsorbates' harmonic vibrations. r²SCAN+rVV10, optB88-vdW and RPBE are single points on those. optB88-vdW is close kin to rev-vdW-DF2, so their agreement shows little. RPBE has no dispersion, and can leave a molecule unbound on those structures, which acts as a false barrier to its landing, so its kinetics means little for bulky precursors. r²SCAN+rVV10 would make this slab a magnet, so for states with a moment it ran without spin, and rev-vdW-DF2's change with spin was added. ", "network": "The steps were listed by rule: the loss of each ligand, the scissions of small fragments, chosen transfers of H and of ligands, and the ways to volatile products. A step outside that list may be faster. A metal complex or silane that any of our cycles doses is taken only in the pose in which it lands, even where a step makes it on the face. Some have a form that is lower by 0.2 to about 2 eV, so such a step can be far too slow. A larger ligand breaks down only by the one or two routes that a rough search with the learned potential PET-MAD found easiest, and takes H in one order. That choice matters: for one Ru precursor, adding other cycles' carbon fragments cut the growth 7 to 600 times, and the precursor's own deposition thousands of times. The co-reactant by itself runs on all this cycle's steps, which depend on the precursor's ligands, so its own deposit, and whether growth counts as self-limited, can differ greatly between cycles on one face.", "rates": "Harmonic transition-state theory, on the adsorbates' own modes less a saddle's lowest, with those under 50 cm⁻¹ raised to that, and ideal gases with their full entropy. There's no tunnelling, and equivalent paths count once. Diffusion and a molecule's landing in its adsorbed state are assumed to have no barrier. An atom joins or leaves a solid, with no barrier, as a bare adatom. On a flat face a lone one usually lies well above the solid, so the last ligand may leave more easily at a real step or island. A metal atom can also do so with one of the face's O, as at a kink, and in a further run with one halogen. Either can give etching, which may or may not be real. Where DFT's layers of a compound film's own elements, or of Al or Zn, gather into islands, atoms also pass straight between those and the solids, which can speed etching as well as growth, though a step's values are a lone adatom's. Other atoms first have to leave theirs.", "simulation": "Our own mean-field rate equations, with 15 sites a nm² and nothing fitted to measurements, ran from the clean face for up to 100 cycles. Residues can go on building up for thousands, so even a growth that isn't marked as still changing may later fall, or stop. By-products never return, one with a metal, Si or B but no C or H leaves no faster than its vapour pressure in that functional allows (where it isn't also a reactant, and the calculated solids and 100 Pa of O2 can make it up; RPBE's is often many powers of ten above the others', and can give false etching), and the face keeps its structure. In a cycle, residues stay on top and block the face, and a solid that their chemical potentials favour is only noted. The precursor was also run by itself, on the steps that all its cycles on this face share, and once more with its metal's carbides, nitrides, oxides and phosphides free to grow and one atomic layer of the film within reach. Any carbon of its own can also become graphite, with no barrier, in a third such run, and in no other. In those three its own O, and its N except on a nitride, are crowded as its other fragments are. No other solid has a surface of its own, so the model can miss the growth of an oxide that ends a real window. The cycles ended sooner only where they repeated exactly, or were very slow to integrate. Any others are marked as still changing if their deposit varied by over 5% plus 0.005 atoms a nm² in the last 30, unless they swing. A swing's mean can depend on the time steps. The metal and each calculated compound of the film's two elements can grow, with no barrier to nucleation or to mixing, though a bare metal atom reaches a compound only through its pure solid, and one atomic layer of the earlier film can react in each cycle, or in the whole of a reactant's run by itself. Many windows rest on that depth. Bare foreign adatoms that are under 1e-20 a site name no solid, unless the face also holds islands of them, or bare carbon chains. A gas whose solids weren't calculated is assumed to have another halide's vapour pressure: RuCl3 takes RuI3's. In rev-vdW-DF2 at 300 °C, 37 pairs of one metal's like chlorides, bromides and iodides, of which at least one was under 100 Pa, differed by a mean 0.8 powers of ten (6% of the free energy of vaporisation), and Mo's and Rh's fluorides by up to 4.", "crowding": "A fragment's binding weakens as in DFT's layers of it, or of one with the same two or more atoms other than H, and steeply beyond the densest, which a small cell can make too sharp for a large ligand. Any other, and NH3, is raised by the layer's spreading pressure times its van der Waals footprint, and if it's volatile by at most its binding. Any attraction in DFT's layers is left out, unless single atoms gather into islands. A gas with a calculated vapour pressure counts as volatile above 1e-4 Pa, a sharp switch that can itself start or stop the growth. Only this cycle's own layers lend their curves, so another cycle on this face may crowd the same fragment differently. A molecule that may lie on top of the layer takes almost no room, so one that evaporates slowly can pile up past a layer. A metal complex's saddle is raised as its reactants are, and any other by the mean of its two sides. There are no hydrogen bonds between unlike species, so NH3 and H2O are hindered too much. In 5678 of our rev-vdW-DF2 calculations of a fragment or a saddle in a layer of another, made after this rule was chosen, the mean rise was 0.52 eV, and 0.80 eV by this rule, whose mean error was 0.50 eV (77% of the rises' mean size). 40% of those layers were of O, CO, Cl or F, and 75% on pure metals. A full layer can jam, since a step's products need their whole size in it, which can give a false lack of growth. Growth can be very sensitive to those sizes: making one residue 7% smaller cut one cycle's a hundredfold, and giving fragments that differ only in H their own sizes, in place of one, moved some onsets by over 200 K, in several functionals alike. The model also assumes that H crowds only H, that bare metal atoms crowd only each other, that a co-reactant's own O, N, halogen, Si, B, Al or Zn species crowd only each other (but for O beside a halide or oxide precursor), and that all the rest crowd each other. In DFT's layers those groups do crowd each other. The assumption stands in for a real layer's defects and for reactions on top of it, so the groups' amounts can add up to more than a real face holds. One further run has a single group. Where a layer was calculated in two cells, and its lone fragment binds more strongly in the wider one than in the narrower, that gain is left out, as is any smaller repulsion."}, "checks_against_measurements": ["This model missed our pass mark against published processes (70% of each outcome right, and temperatures within 50 K, better than guessing their median and 75% in order). So did an earlier version, whose cases guided its changes. It ran at its own doses, on flat faces, and is fitted to no case, but wasn't built blind to any. Growth counted, self-limited or not, at any temperature that the paper tried, unless one foreign solid stayed favoured. The figures are rev-vdW-DF2's. Its new cases are too few for a pass. Of 6 processes that grew the metal, it grew it in 3, but all of those are just old cases with one more dose. In 6 that grew an oxide or a nitride, it grew no metal, but nothing else either. For 7 precursors, its temperatures of decomposition were a mean 219 K from the published ones (42% of the absolute temperature; +162 K with its sign), or 120 K (23%; +40 K) if their carbon can become graphite, against 85 K for guessing their median. Many of the published ones are only upper bounds, and one is disputed. On the old cases, which are no test of the changes, it grew the metal in 19 of the 24 that did (RPBE in 4, and rev-vdW-DF2 in 2 if every adsorbate crowds every other), and wrongly in 3 of the 11 that didn't. It was off by 78 K (16%; +58 K) in 18 lowest reported temperatures of growth, against 47 K for guessing, and by 267 K (50%; +255 K) in 8 of decomposition, or 126 K (24%; +37 K) with graphite, against 86 K. Temperatures outside 50 to 650 °C count as those ends, and without graphite 9 of the 15 precursors didn't decompose below 650 °C. Most of the processes that grew the metal burn the ligands of Ru, Rh or Ir, and none confirms the model's growth from a chloride, or of a silicide or an aluminide.", "The model also missed our pass mark on published processes for Co, Cu, Ni, Pt, W and four nitrides, with no silicide or aluminide among them. They were listed beforehand, but the model was then changed after runs on closely related cycles, and a few weren't calculated. In rev-vdW-DF2 it grew the metal in 13 of 15 that did (7 if every adsorbate crowds every other, and 4 in RPBE), though two of those were only a Cu precursor's own decomposition. The count stayed at 13 until more of nitrogen's steps were added, which made it 14, but that came after these results had been seen, so the gain is no test. It grew the metal in just 2 of 12 more that had been set aside as poorer tests. It grew a conducting nitride in 2 of 10 that did, and only from 450 °C. Of 28 that gave an oxide, another nitride or nothing, it wrongly grew the conductor in 11 (4 with that crowding), and nothing in 14. With O₂ or O₃ as the only co-reactant, all 12 processes of Co, Cu, Ni and W really gave oxides, but it gave the metal in 7. It was off by a mean 122 K (23% of the absolute temperature; +89 K with its sign) in 11 lowest reported temperatures of growth, most of all on the nitrides, against 79 K for guessing their median. In 11 temperatures of decomposition, many only bounds and none on Cu or Ni, it was off by 264 K (51%; +264 K), or 135 K (26%; +84 K) with graphite, against 66 K. Those figures count as 650 °C the 2 that didn't grow below that, and the 7 that didn't decompose (1 with graphite).", "Against the tabulated enthalpies of 26 whole reactions of 12 precursors (halides, carbonyls and RuO₄), for each molecule of precursor, the mean absolute error was 1.57 eV (47% of the mean size) in rev-vdW-DF2, 1.59 (47%) in r²SCAN+rVV10, 1.94 (57%) in optB88-vdW and 1.76 (52%) in RPBE. Every one was too far uphill in every method, so the methods' spread doesn't show this error. VASP repeated three of them in all but RPBE, and was a further 0.05 to 0.36 eV uphill (2% to 13% of the error). In rev-vdW-DF2, 93 differences between them of over 0.3 eV (5.1 on average) were 15% off, and 95% had the right sign. So rev-vdW-DF2 missed our pass mark (0.5 eV and 15%). For 3 that burn two precursors' ligands, the mean absolute error was 5.53 eV (8.9% of the mean size) in rev-vdW-DF2, 4.46 (7.1%) in r²SCAN+rVV10, 5.67 (9.1%) in optB88-vdW and 4.88 (7.8%) in RPBE. So rev-vdW-DF2 missed our pass mark (the same).", "Against 15 barriers of small molecules on Ru, Rh, Ir and NiAl, derived from measurements (three are those of functionals that match molecular beams, one of them RPBE), the mean absolute error was 0.41 eV (46% of the mean size) in rev-vdW-DF2, 0.50 (55%) in r²SCAN+rVV10, 0.35 (39%) in optB88-vdW and 0.16 (18%) in RPBE. On average rev-vdW-DF2 put the 7 from the gas 0.56 eV (77%) too low, the 5 splittings on the surface 0.29 eV (31%) too low and the 3 recombinations 0.28 eV (22%) too high. In rev-vdW-DF2, 29 differences between them of over 0.2 eV (0.87 on average) were 58% off, and 86% had the right sign. So rev-vdW-DF2 missed our pass mark (0.2 eV and 25%, with differences under 50% off and 85% right in sign). RPBE met it. Trends between faces are barely tested. No measured case had a halogen, a precursor or a large ligand, or was on Mo or a silicide.", "Against 9 binding energies of H, O and small molecules on Ru, Rh and Ir, derived from measurements, the mean absolute error was 0.33 eV (29% of the mean size) in rev-vdW-DF2, 0.49 (43%) in r²SCAN+rVV10, 0.33 (29%) in optB88-vdW and 0.29 (25%) in RPBE. In rev-vdW-DF2, all of them were too strong. RPBE's error is mostly that of NH₃ and two alkanes, which it binds too weakly or not at all. In rev-vdW-DF2, 7 differences between them of over 0.2 eV (0.61 on average) were 25% off, and 100% had the right sign. So rev-vdW-DF2 missed our pass mark (0.2 eV and 25%, with differences under 50% off and 85% right in sign). Trends between faces are barely tested. No measured case had a halogen, a precursor or a large ligand, or was on Mo or a compound."], "this_network": {"fragments": 75, "steps": {"with a saddle": 90, "with no saddle on their lowest proposed path": 4, "with an estimated top": 4, "dropped, since a fragment of theirs falls apart by itself": 1}, "layers": 13}, "how_steps_are_given": "Each functional's list is the reaction energy and the barrier (electronic, in eV), and log10 of the rate constant per second at 200, 300 and 400 °C. All are for the bare face, and count from reactants that lie apart, so crowding changes them. A rate is the constant times each reactant's coverage, and a landing's is for one site at its dose's pressure. The bonds and the prefactor are rev-vdW-DF2's, and the prefactor goes with the electronic barrier at 300 °C. The lists of fastest steps rank only scissions, chosen transfers and desorption, and not additions or most other reverse steps, which may be faster.", "cycle": {"simulation": "rev-vdW-DF2's at 400 °C", "outcome": "self-limited growth, off the film's composition", "its last cycle's balance for each Ru atom, to two figures, without traces but with side reactions, which an endless supply of gas can make huge": "Ru(C6H6)(chd)(g) + 5.1 Al(CH3)2Cl(g) + 5.1 H2(g) → 0.0094 Ru4Al13(s) + 0.95 RuAl2(s) + 0.53 Al(CH3)Cl2(g) + 0.77 AlCl3(g) + 1.7 AlCl(g) + 1.1 C6H6(g) + 3.3 C2H4(g) + 1.3 CH3(g) + 7.4 CH4(g)", "route": "One closed route along that cycle's net flows, for one unit of RuAl2. Others run beside it, so its net reaction needn't be the balance.", "net": {"reaction": "Ru(C6H6)(chd)(g) + 3 Al(CH3)2Cl(g) + 45/16 H2(g) → RuAl2(s) + AlCl3(g) + C6H6(g) + 13/4 C2H4(g) + 27/8 CH3(g) + 17/8 CH4(g)", "electronic energy, and free energy at 200, 300 and 400 °C with each gas at 1 bar, in eV": {"rev-vdW-DF2": [3.06, 0.55, 0.02, -0.49], "r²SCAN+rVV10": [2.2, -0.32, -0.84, -1.35], "optB88-vdW": [3.04, 0.53, 0.0, -0.51], "RPBE": [1.86, -0.66, -1.19, -1.69]}, "agreement": "The functionals disagree on the sign at 300 °C, where they differ by up to 1.21 eV, or 236% of its mean size.", "by_other_methods": {"about": "Enthalpy at 298 K, partly from measurement. The gases and the solid's free atoms are in each method, in Gaussians, with rev-vdW-DF2's vibrations. The atoms condense by their elements' measured enthalpies of sublimation (CRC Handbook, 2000), and a compound forms from its elements in rev-vdW-DF2. It has no spin–orbit coupling, whose lowering of a heavy atom would put deposition further downhill. No rate or simulation uses it. Against the tabulated enthalpies of 12 reductions of gaseous halides and oxides by H₂, the mean absolute error was 0.46 eV (20% of the mean size) in ωB97M-V, 0.55 (23%) in ωB97M(2) and 0.35 (15%) in CCSD(T). So ωB97M-V missed our pass mark (0.5 eV and 15%). On the 26 reactions by which the slabs' methods were checked, the mean absolute error was 0.72 eV (21% of the mean size) in ωB97M-V, 0.85 (25%) in ωB97M(2) and 0.32 (9.4%) in CCSD(T). On the 3 that burn ligands, the mean absolute error was 1.68 eV (2.7% of the mean size) in ωB97M-V, 1.68 (2.7%) in ωB97M(2) and 0.32 (2.1%) in CCSD(T) (on the 1 that gave a value). No scored case had Rh or Ir.", "enthalpy_at_25_°C_eV": {"CCSD(T)": 3.04, "ωB97M-V": 2.89, "ωB97M(2)": 3.81}}}, "doses": [{"dose": "Ru(C6H6)(chd)", "sum": "Ru(C6H6)(chd)(g) + 2 Al* + 3/2 C* → RuAl2(s) + C6H6(g) + 3/2 CCHCHCC* + 5/2 H2(g)", "steps": [{"step": "Ru(C6H6)(chd)(g) → Ru(C6H6)(chd)*", "rev-vdW-DF2": [-1.12, 0.0, 3.7, 3.7, 3.6], "r²SCAN+rVV10": [-1.27, 0.0, 3.7, 3.7, 3.6], "optB88-vdW": [-1.08, 0.0, 3.7, 3.7, 3.6], "RPBE": [0.39, 0.39, -5.3, -4.4, -3.7]}, {"step": "Ru(C6H6)(chd)* → Ru(cyclo[CCHCHCHCHCH])(chd)* + H*", "rev-vdW-DF2": [-2.45, 0.26, 11.3, 11.4, 11.6], "r²SCAN+rVV10": [-2.77, 0.2, 12.0, 12.0, 12.1], "optB88-vdW": [-2.34, 0.26, 11.3, 11.5, 11.6], "RPBE": [-1.54, 0.43, 9.5, 10.0, 10.3], "bonds_at_the_saddle": "C–H 1.53 Å", "log10_prefactor": 13.8}, {"step": "Ru(cyclo[CCHCHCHCHCH])(chd)* → Ru(chd)* + cyclo[CCHCHCHCHCH]*", "rev-vdW-DF2": [0.4, -0.8, 1.6, 3.3], "r²SCAN+rVV10": [0.39, 1.37, -1.5, 1.0, 2.8], "optB88-vdW": [0.45, 1.29, -0.7, 1.7, 3.4], "RPBE": [0.32, 1.21, 0.2, 2.4, 4.0], "bonds_at_the_saddle": "Ru–C 3.21 Å", "log10_prefactor": 13.1}, {"step": "Ru(chd)* → Ru(cyclo[CH2CHCHCHCHCH])* + H*", "rev-vdW-DF2": [-0.61, 9.7, 10.3, 10.7], "r²SCAN+rVV10": [-0.76, 0.4, 9.8, 10.4, 10.7], "optB88-vdW": [-0.44, 0.5, 8.8, 9.5, 10.1], "RPBE": [-0.02, 0.42, 9.6, 10.2, 10.6], "bonds_at_the_saddle": "C–H 1.48 Å", "log10_prefactor": 13.9}, {"step": "Ru(cyclo[CH2CHCHCHCHCH])* → Ru* + cyclo[CH2CHCHCHCHCH]*", "note": "Its top is the highest of several saddles. In DFT further bonds parted beyond its top.", "rev-vdW-DF2": [0.38, 1.27, 0.8, 3.0, 4.5], "r²SCAN+rVV10": [0.4, 2.7, 4.3], "optB88-vdW": [0.38, 0.5, 2.7, 4.3], "RPBE": [0.34, 1.34, 0.0, 2.3, 4.0], "bonds_at_the_saddle": "Ru–C 2.59 Å", "log10_prefactor": 14.1}, {"step": "cyclo[CH2CHCHCHCHCH]* → C6H6* + H*", "rev-vdW-DF2": [-0.47, 0.63, 8.2, 9.1, 9.8], "r²SCAN+rVV10": [-0.67, 0.65, 8.0, 8.9, 9.6], "optB88-vdW": [-0.39, 0.67, 7.7, 8.7, 9.4], "RPBE": [-0.36, 0.72, 7.2, 8.3, 9.1], "bonds_at_the_saddle": "C–H 1.56 Å", "log10_prefactor": 14.6}, {"step": "C6H6* → C6H6(g)", "rev-vdW-DF2": [1.59, 1.59, 0.5, 3.4, 5.4], "r²SCAN+rVV10": [1.92, 1.92, -3.0, 0.5, 3.0], "optB88-vdW": [1.35, 1.35, 3.1, 5.5, 7.2], "RPBE": [0.09, 0.09, 13.0, 13.1, 13.1], "log10_prefactor": 17.4}, {"step": "cyclo[CCHCHCHCHCH]* → CHCHCHCHCHC*", "rev-vdW-DF2": [-0.06, 0.58, 7.5, 8.5, 9.2], "r²SCAN+rVV10": [-0.21, 0.48, 8.6, 9.4, 10.0], "optB88-vdW": [-0.02, 0.6, 7.2, 8.3, 9.0], "RPBE": [-0.17, 0.57, 7.6, 8.6, 9.3], "bonds_at_the_saddle": "C–C 2.13 Å", "log10_prefactor": 13.6}, {"step": "CHCHCHCHCHC* → CCHCHCHCHC* + H*", "rev-vdW-DF2": [-0.31, 0.43, 10.3, 10.9, 11.3], "r²SCAN+rVV10": [-0.45, 0.38, 10.9, 11.4, 11.8], "optB88-vdW": [-0.24, 0.51, 9.5, 10.3, 10.8], "RPBE": [-0.28, 0.45, 10.1, 10.7, 11.2], "bonds_at_the_saddle": "C–H 1.46 Å", "log10_prefactor": 14.7}, {"step": "CCHCHCHCHC* → CCHCHCCHC* + H*", "rev-vdW-DF2": [0.08, 0.74, 6.7, 7.9, 8.7], "r²SCAN+rVV10": [0.05, 0.84, 5.6, 7.0, 7.9], "optB88-vdW": [0.08, 0.69, 7.2, 8.3, 9.1], "RPBE": [0.22, 0.84, 5.6, 7.0, 7.9], "bonds_at_the_saddle": "C–H 1.59 Å", "log10_prefactor": 14.4}, {"step": "CCHCHCCHC* → CCHCHC* + CHC*", "rev-vdW-DF2": [-0.06, 1.15, 1.8, 3.9, 5.4], "r²SCAN+rVV10": [-0.1, 1.24, 0.9, 3.1, 4.7], "optB88-vdW": [-0.1, 1.12, 2.2, 4.2, 5.6], "RPBE": [-0.12, 1.07, 2.7, 4.6, 5.9], "bonds_at_the_saddle": "C–C 1.95 Å", "log10_prefactor": 14.0}, {"step": "2 CHC* → CCHCHC*", "times": "1/2", "rev-vdW-DF2": [-0.33, 0.8, 4.9, 6.4, 7.4], "r²SCAN+rVV10": [-0.19, 0.92, 3.7, 5.3, 6.5], "optB88-vdW": [-0.37, 0.85, 4.4, 6.0, 7.1], "RPBE": [-0.55, 0.66, 6.4, 7.6, 8.4], "bonds_at_the_saddle": "C–C 2.16 Å", "log10_prefactor": 13.4}, {"step": "CCHCHC* + C* → CCHCHCC*", "times": "3/2", "rev-vdW-DF2": [0.14, 1.36, -2.0, 0.5, 2.3], "r²SCAN+rVV10": [0.25, 1.35, -1.9, 0.6, 2.4], "optB88-vdW": [0.09, 1.4, -2.5, 0.1, 2.0], "RPBE": [0.17, 1.45, -3.0, -0.3, 1.6], "bonds_at_the_saddle": "C–C 2.06 Å", "log10_prefactor": 12.5}, {"step": "2 H* → H2*, with no saddle by assumption", "times": "5/2", "note": "Many starts of H2* fell apart as they relaxed on the learned potential PET-MAD, so the simulation lets it split and rejoin with no saddle, beside any path that has one. DFT didn't test that.", "reaction_energy_eV": {"rev-vdW-DF2": 0.52, "r²SCAN+rVV10": 0.66, "optB88-vdW": 0.5, "RPBE": 0.49}}, {"step": "H2* → H2(g)", "times": "5/2", "rev-vdW-DF2": [0.78, 0.78, 6.4, 7.8, 8.7], "r²SCAN+rVV10": [0.94, 0.94, 4.7, 6.4, 7.5], "optB88-vdW": [0.69, 0.69, 7.4, 8.6, 9.4], "RPBE": [0.56, 0.56, 8.7, 9.7, 10.4], "log10_prefactor": 14.7}, {"step": "Ru* → Ru(s)", "reaction_energy_eV": {"rev-vdW-DF2": -1.53, "r²SCAN+rVV10": -1.58, "optB88-vdW": -1.46, "RPBE": -1.42}}, {"step": "1/2 Ru(s) + Al* → 1/2 RuAl2(s)", "times": "2", "reaction_energy_eV": {"rev-vdW-DF2": -0.15, "r²SCAN+rVV10": -0.28, "optB88-vdW": -0.12, "RPBE": -0.4}}]}, {"dose": "Al(CH3)2Cl", "sum": "3 Al(CH3)2Cl(g) + 3/2 CCHCHCC* → AlCl3(g) + 2 Al(CH3)* + 13/8 CCHCHCHC* + 27/8 CH3(g)", "steps": [{"step": "Al(CH3)2Cl(g) → Al(CH3)2Cl*", "times": "3", "rev-vdW-DF2": [-1.94, 0.0, 4.7, 4.9, 4.8], "r²SCAN+rVV10": [-2.24, 0.0, 4.0, 4.8, 4.8], "optB88-vdW": [-1.89, 0.0, 4.5, 4.9, 4.8], "RPBE": [-0.85, 0.0, 4.9, 4.9, 4.8]}, {"step": "Al(CH3)2Cl* → Al(CH3)2* + Cl*", "times": "3", "note": "Its lowest proposed path had no saddle. Any further barrier is the height of a pose on that path over the lowest one.", "rev-vdW-DF2": [-0.09, 0.0, 13.0, 12.9, 12.8], "r²SCAN+rVV10": [-0.1, 0.0, 13.0, 13.1, 13.1], "optB88-vdW": [-0.02, 0.01, 12.5, 12.4, 12.4], "RPBE": [-0.02, 0.15, 11.0, 11.2, 11.4], "log10_prefactor": 12.9}, {"step": "Al(CH3)2* → Al(CH3)* + CH3*", "times": "3", "note": "Its lowest proposed path had no saddle. Any further barrier is the height of a pose on that path over the lowest one.", "rev-vdW-DF2": [-0.22, 0.0, 12.2, 12.2, 12.2], "r²SCAN+rVV10": [-0.26, 0.0, 12.2, 12.2, 12.2], "optB88-vdW": [-0.15, 0.0, 12.2, 12.2, 12.2], "RPBE": [-0.13, 0.0, 12.2, 12.2, 12.2], "log10_prefactor": 12.2}, {"step": "Al(CH3)* + Cl* → Al(CH3)Cl*", "rev-vdW-DF2": [0.1, 0.18, 10.5, 10.9, 11.1], "r²SCAN+rVV10": [0.11, 0.2, 10.2, 10.6, 10.9], "optB88-vdW": [0.05, 0.14, 10.9, 11.2, 11.4], "RPBE": [-0.01, 0.11, 11.3, 11.5, 11.6], "bonds_at_the_saddle": "Al–Cl 2.59 Å", "log10_prefactor": 12.4}, {"step": "Al(CH3)Cl* → AlCl* + CH3*", "rev-vdW-DF2": [-0.1, 0.16, 10.1, 10.4, 10.6], "r²SCAN+rVV10": [-0.15, 0.13, 10.4, 10.6, 10.8], "optB88-vdW": [0.0, 0.19, 9.7, 10.1, 10.3], "RPBE": [0.04, 0.21, 9.6, 9.9, 10.2], "bonds_at_the_saddle": "Al–C 2.29 Å", "log10_prefactor": 11.8}, {"step": "AlCl* + Cl* → AlCl2*", "rev-vdW-DF2": [0.18, 0.29, 9.5, 10.1, 10.5], "r²SCAN+rVV10": [0.18, 0.31, 9.4, 9.9, 10.3], "optB88-vdW": [0.12, 0.26, 9.9, 10.4, 10.7], "RPBE": [0.07, 0.24, 10.1, 10.6, 10.9], "bonds_at_the_saddle": "Al–Cl 2.61 Å", "log10_prefactor": 12.6}, {"step": "AlCl2* + Cl* → AlCl3*, with no saddle by assumption", "note": "Many starts of AlCl3* fell apart as they relaxed on the learned potential PET-MAD, so the simulation lets it split and rejoin with no saddle, beside any path that has one. DFT didn't test that.", "reaction_energy_eV": {"rev-vdW-DF2": 0.0, "r²SCAN+rVV10": -0.04, "optB88-vdW": -0.06, "RPBE": -0.02}}, {"step": "AlCl3* → AlCl3(g)", "rev-vdW-DF2": [2.3, 2.3, -7.3, -3.2, -0.4], "r²SCAN+rVV10": [2.6, 2.6, -10.5, -5.9, -2.7], "optB88-vdW": [2.28, 2.28, -7.1, -3.1, -0.3], "RPBE": [1.22, 1.22, 4.2, 6.3, 7.7], "log10_prefactor": 17.0}, {"step": "CH3* → CH2* + H*", "times": "5/8", "rev-vdW-DF2": [-0.27, 0.3, 10.8, 11.2, 11.5], "r²SCAN+rVV10": [-0.37, 0.31, 10.6, 11.1, 11.4], "optB88-vdW": [-0.24, 0.33, 10.4, 10.9, 11.2], "RPBE": [-0.24, 0.32, 10.6, 11.1, 11.4], "bonds_at_the_saddle": "C–H 1.59 Å", "log10_prefactor": 13.8}, {"step": "CH2* → CH* + H*", "times": "5/8", "rev-vdW-DF2": [-0.67, 0.2, 11.9, 12.1, 12.3], "r²SCAN+rVV10": [-0.82, 0.18, 12.1, 12.3, 12.4], "optB88-vdW": [-0.6, 0.26, 11.2, 11.5, 11.8], "RPBE": [-0.61, 0.24, 11.5, 11.7, 12.0], "bonds_at_the_saddle": "C–H 1.40 Å", "log10_prefactor": 13.9}, {"step": "CH3* → CH3(g)", "times": "27/8", "rev-vdW-DF2": [2.2, 2.2, -6.2, -2.2, 0.5], "r²SCAN+rVV10": [2.17, 2.17, -5.8, -1.9, 0.8], "optB88-vdW": [2.08, 2.08, -4.8, -1.1, 1.5], "RPBE": [1.58, 1.58, 0.4, 3.2, 5.2], "log10_prefactor": 17.1}, {"step": "CH* → C* + H*", "times": "3/8", "rev-vdW-DF2": [-0.02, 0.95, 4.3, 5.9, 7.0], "r²SCAN+rVV10": [-0.11, 0.96, 4.2, 5.8, 6.9], "optB88-vdW": [0.02, 1.0, 3.8, 5.5, 6.6], "RPBE": [0.03, 1.01, 3.7, 5.4, 6.6], "bonds_at_the_saddle": "C–H 1.61 Å", "log10_prefactor": 14.3}, {"step": "CH* + C* → CHC*", "times": "1/4", "rev-vdW-DF2": [1.58, -4.7, -1.8, 0.3], "r²SCAN+rVV10": [0.56, 1.72, -6.2, -3.0, -0.7], "optB88-vdW": [0.34, 1.54, -4.3, -1.4, 0.6], "RPBE": [0.44, 1.61, -5.0, -2.0, 0.1], "bonds_at_the_saddle": "C–C 2.04 Å", "log10_prefactor": 12.2}, {"step": "2 CHC* → CCHCHC*", "times": "1/8", "values": "as above"}, {"step": "CCHCHC* + C* → CCHCHCC*", "times": "1/8", "values": "as above"}, {"step": "CCHCHCC* + H* → CCHCHCHC*", "times": "13/8", "rev-vdW-DF2": [-0.33, 0.96, 3.2, 5.0, 6.3], "r²SCAN+rVV10": [-0.19, 0.99, 2.9, 4.7, 6.0], "optB88-vdW": [-0.42, 1.0, 2.8, 4.6, 6.0], "RPBE": [-0.56, 0.94, 3.4, 5.2, 6.4], "bonds_at_the_saddle": "C–H 1.53 Å", "log10_prefactor": 13.4}]}, {"dose": "H2", "sum": "2 Al(CH3)* + 13/8 CCHCHCHC* + 85/16 H2(g) → 2 Al* + 13/4 C2H4(g) + 17/8 CH4(g) + 3/2 C*", "steps": [{"step": "CCHCHCHC* → CCHCHCC* + H*", "times": "13/8", "rev-vdW-DF2": [0.33, 1.29, 1.2, 3.3, 4.8], "r²SCAN+rVV10": [0.19, 1.18, 2.3, 4.2, 5.6], "optB88-vdW": [0.42, 1.42, -0.3, 2.1, 3.8], "RPBE": [0.56, 1.5, -1.1, 1.4, 3.2], "bonds_at_the_saddle": "C–H 1.53 Å", "log10_prefactor": 14.6}, {"step": "CCHCHCC* → CCHCHC* + C*", "times": "13/8", "rev-vdW-DF2": [-0.14, 1.22, 0.3, 2.6, 4.1], "r²SCAN+rVV10": [-0.25, 1.09, 1.7, 3.7, 5.1], "optB88-vdW": [-0.09, 1.31, -0.6, 1.8, 3.5], "RPBE": [-0.17, 1.28, -0.3, 2.0, 3.7], "bonds_at_the_saddle": "C–C 2.06 Å", "log10_prefactor": 13.3}, {"step": "CCHCHC* → 2 CHC*", "times": "13/8", "rev-vdW-DF2": [0.33, 1.13, 2.0, 4.0, 5.4], "r²SCAN+rVV10": [0.19, 1.11, 2.2, 4.2, 5.6], "optB88-vdW": [0.37, 1.22, 1.1, 3.2, 4.8], "RPBE": [0.55, 1.21, 1.1, 3.3, 4.8], "bonds_at_the_saddle": "C–C 2.16 Å", "log10_prefactor": 13.9}, {"step": "H2(g) → H2*", "times": "85/16", "rev-vdW-DF2": [-0.78, 0.0, 5.8, 5.7, 5.7], "r²SCAN+rVV10": [-0.94, 0.0, 5.8, 5.7, 5.7], "optB88-vdW": [-0.69, 0.0, 5.8, 5.7, 5.7], "RPBE": [-0.56, 0.0, 5.8, 5.7, 5.7]}, {"step": "Al(CH3)* → Al* + CH3*", "times": "2", "rev-vdW-DF2": [0.32, 0.88, 2.7, 4.2, 5.3], "r²SCAN+rVV10": [0.33, 0.97, 1.7, 3.4, 4.7], "optB88-vdW": [0.43, 0.94, 2.0, 3.7, 4.9], "RPBE": [0.76, 1.21, -0.9, 2.9], "bonds_at_the_saddle": "Al–C 2.45 Å", "log10_prefactor": 12.0}, {"step": "H2* → 2 H*", "times": "85/16", "rev-vdW-DF2": [-0.52, 0.02, 13.0, 13.1, 13.1], "r²SCAN+rVV10": [-0.66, 0.01, 13.0, 13.1, 13.1], "optB88-vdW": [-0.5, 0.03, 13.0, 13.1, 13.1], "RPBE": [-0.49, 0.02, 13.0, 13.1, 13.1], "bonds_at_the_saddle": "H–H 1.18 Å", "log10_prefactor": 13.2}, {"step": "CHC* + H* → CH2C*", "times": "13/4", "rev-vdW-DF2": [0.1, 0.86, 5.0, 6.6, 7.7], "r²SCAN+rVV10": [0.23, 0.99, 3.6, 5.5, 6.8], "optB88-vdW": [0.06, 0.86, 5.0, 6.6, 7.8], "RPBE": [-0.09, 0.69, 6.8, 8.1, 9.0], "bonds_at_the_saddle": "C–H 1.54 Å", "log10_prefactor": 14.2}, {"step": "CH2C* + H* → CH2CH*", "times": "13/4", "rev-vdW-DF2": [0.37, 0.75, 5.0, 6.4, 7.4], "r²SCAN+rVV10": [0.51, 0.86, 3.8, 5.5, 6.6], "optB88-vdW": [0.31, 0.75, 5.0, 6.4, 7.4], "RPBE": [0.34, 0.74, 5.1, 6.5, 7.5], "bonds_at_the_saddle": "C–H 1.38 Å", "log10_prefactor": 13.0}, {"step": "CH2CH* + H* → C2H4*", "times": "13/4", "rev-vdW-DF2": [0.19, 0.45, 8.2, 9.1, 9.7], "r²SCAN+rVV10": [0.29, 0.55, 7.1, 8.2, 8.9], "optB88-vdW": [0.14, 0.45, 8.2, 9.1, 9.7], "RPBE": [0.13, 0.44, 8.3, 9.2, 9.8], "bonds_at_the_saddle": "C–H 1.58 Å", "log10_prefactor": 13.0}, {"step": "C2H4* → C2H4(g)", "times": "13/4", "rev-vdW-DF2": [1.37, 1.37, 2.3, 4.8, 6.5], "r²SCAN+rVV10": [1.56, 1.56, 0.3, 3.1, 5.1], "optB88-vdW": [1.26, 1.26, 3.5, 5.8, 7.3], "RPBE": [0.63, 0.63, 10.2, 11.3, 12.0], "log10_prefactor": 16.8}, {"step": "C* + H* → CH*", "times": "1/8", "rev-vdW-DF2": [0.02, 0.97, 2.9, 4.8, 6.0], "r²SCAN+rVV10": [0.11, 1.08, 1.9, 3.9, 5.3], "optB88-vdW": [-0.02, 0.98, 2.9, 4.7, 6.0], "RPBE": [-0.03, 0.98, 2.9, 4.7, 6.0], "bonds_at_the_saddle": "C–H 1.61 Å", "log10_prefactor": 13.3}, {"step": "CH* + H* → CH2*", "times": "1/8", "rev-vdW-DF2": [0.67, 0.87, 3.7, 5.4, 6.5], "r²SCAN+rVV10": [0.82, 0.99, 2.4, 4.3, 5.6], "optB88-vdW": [0.6, 0.87, 3.8, 5.4, 6.6], "RPBE": [0.61, 0.85, 3.9, 5.6, 6.7], "bonds_at_the_saddle": "C–H 1.40 Å", "log10_prefactor": 13.1}, {"step": "CH2* + H* → CH3*", "times": "1/8", "rev-vdW-DF2": [0.27, 0.57, 6.8, 8.0, 8.7], "r²SCAN+rVV10": [0.37, 0.68, 5.6, 7.0, 7.9], "optB88-vdW": [0.24, 0.57, 6.8, 8.0, 8.7], "RPBE": [0.24, 0.55, 7.0, 8.1, 8.9], "bonds_at_the_saddle": "C–H 1.59 Å", "log10_prefactor": 13.0}, {"step": "CH3* + H* → CH4*", "times": "17/8", "rev-vdW-DF2": [0.2, 0.79, 5.4, 7.0, 8.2], "r²SCAN+rVV10": [0.37, 0.97, 3.5, 5.5, 6.8], "optB88-vdW": [0.04, 0.73, 6.1, 7.6, 8.7], "RPBE": [-0.13, 0.62, 7.3, 8.6, 9.5], "bonds_at_the_saddle": "C–H 1.55 Å", "log10_prefactor": 14.0}, {"step": "CH4* → CH4(g)", "times": "17/8", "rev-vdW-DF2": [0.2, 0.2, 11.3, 11.5, 11.6], "r²SCAN+rVV10": [0.25, 0.25, 10.7, 11.0, 11.2], "optB88-vdW": [0.22, 0.22, 11.0, 11.3, 11.4], "RPBE": [-0.13, 0.0, 13.0, 13.1, 13.1], "log10_prefactor": 13.2}]}]}, "competing_reactions": {"fastest_steps_of_each_reactant_and_ligand": {"Ru(C6H6)(chd)*": [{"step": "Ru(C6H6)(chd)* → Ru(cyclo[CCHCHCHCHCH])(chd)* + H*", "values": "as above"}, {"step": "Ru(C6H6)(chd)* → Ru(cyclo[CH2CHCHCHCHCH])(C6H6)* + H*", "rev-vdW-DF2": [-1.98, 0.62, 7.5, 8.4, 9.0], "r²SCAN+rVV10": [-2.37, 0.54, 8.3, 9.0, 9.6], "optB88-vdW": [-1.71, 0.59, 7.8, 8.6, 9.2], "RPBE": [-0.72, 0.54, 8.3, 9.0, 9.6], "bonds_at_the_saddle": "C–H 1.65 Å", "log10_prefactor": 13.8}, {"step": "Ru(C6H6)(chd)* → Ru(C6H6)(chd)(g)", "rev-vdW-DF2": [1.12, 1.12, 5.9, 7.9, 9.2], "r²SCAN+rVV10": [1.27, 1.27, 4.3, 6.5, 8.1], "optB88-vdW": [1.08, 1.08, 6.3, 8.1, 9.5], "RPBE": [-0.39, 0.0, 13.0, 13.1, 13.1], "log10_prefactor": 17.7}], "Al(CH3)2Cl*": [{"step": "Al(CH3)2Cl* → Al(CH3)2* + Cl*", "values": "as above"}, {"step": "Al(CH3)2Cl* → Al(CH3)Cl* + CH3*", "rev-vdW-DF2": [-0.22, 0.09, 11.9, 12.0, 12.1], "r²SCAN+rVV10": [-0.26, 0.11, 11.6, 11.8, 11.9], "optB88-vdW": [-0.12, 0.11, 11.6, 11.8, 11.9], "RPBE": [-0.16, 0.12, 11.5, 11.7, 11.8], "bonds_at_the_saddle": "Al–C 2.32 Å", "log10_prefactor": 12.8}, {"step": "Al(CH3)2Cl* → Al(CH3)2Cl(g)", "rev-vdW-DF2": [1.94, 1.94, -2.1, 1.4, 3.7], "r²SCAN+rVV10": [2.24, 2.24, -5.3, 1.5], "optB88-vdW": [1.89, 1.89, -1.6, 1.8, 4.1], "RPBE": [0.85, 0.85, 9.5, 10.9, 11.9], "log10_prefactor": 18.4}], "H2*": [{"step": "H2* → 2 H*", "values": "as above"}, {"step": "H2* → H2(g)", "values": "as above"}], "chd*": [{"step": "chd* → cyclo[CH2CHCHCHCHCH]* + H*", "rev-vdW-DF2": [-0.49, 0.17, 11.7, 11.9, 12.0], "r²SCAN+rVV10": [-0.67, 0.0, 13.0, 13.1, 13.1], "optB88-vdW": [-0.38, 0.29, 10.4, 10.8, 11.0], "RPBE": [-0.34, 0.29, 10.4, 10.7, 11.0], "bonds_at_the_saddle": "C–H 1.46 Å", "log10_prefactor": 13.3}, {"step": "chd* → chd(g)", "rev-vdW-DF2": [2.12, 2.12, -4.4, -0.5, 2.1], "r²SCAN+rVV10": [2.31, 2.31, -6.4, -2.2, 0.7], "optB88-vdW": [2.0, 2.0, -3.1, 0.5, 3.0], "RPBE": [0.72, 0.72, 10.6, 11.8, 12.7], "log10_prefactor": 18.1}], "C6H6*": [{"step": "C6H6* → cyclo[CCHCHCHCHCH]* + H*", "rev-vdW-DF2": [0.11, 0.65, 8.1, 9.0, 9.6], "r²SCAN+rVV10": [0.06, 0.71, 7.5, 8.5, 9.2], "optB88-vdW": [0.19, 0.74, 7.2, 8.2, 9.0], "RPBE": [0.29, 0.85, 5.9, 7.2, 8.1], "bonds_at_the_saddle": "C–H 1.68 Å", "log10_prefactor": 14.7}, {"step": "C6H6* → C6H6(g)", "values": "as above"}], "CH3*": [{"step": "CH3* → CH2* + H*", "values": "as above"}, {"step": "CH3* → CH3(g)", "values": "as above"}]}, "the_precursor_alone": {"about": "One dose and purge of the precursor on the clean face at 400 °C, in rev-vdW-DF2's simulation.", "gases_given_off_less_taken_up_per_nm2": {"H2(g)": 8.2, "Ru(C6H6)(chd)(g)": -2.6, "C6H6(g)": 2.2}, "left_on_each_nm2": {"CCHCHCC*": 3.5, "C*": 0.52, "Al*": 0.15}, "one_of_its_routes": "Ru(C6H6)(chd)(g) → Ru(s) + C6H6(g) + 6/5 CCHCHCC* + 14/5 H2(g)", "steps": [{"step": "Ru(C6H6)(chd)(g) → Ru(C6H6)(chd)*", "values": "as above"}, {"step": "Ru(C6H6)(chd)* → Ru(cyclo[CCHCHCHCHCH])(chd)* + H*", "values": "as above"}, {"step": "Ru(cyclo[CCHCHCHCHCH])(chd)* → Ru(chd)* + cyclo[CCHCHCHCHCH]*", "values": "as above"}, {"step": "Ru(chd)* → Ru(cyclo[CH2CHCHCHCHCH])* + H*", "values": "as above"}, {"step": "Ru(cyclo[CH2CHCHCHCHCH])* → Ru* + cyclo[CH2CHCHCHCHCH]*", "values": "as above"}, {"step": "cyclo[CH2CHCHCHCHCH]* → C6H6* + H*", "values": "as above"}, {"step": "C6H6* → C6H6(g)", "values": "as above"}, {"step": "cyclo[CCHCHCHCHCH]* → CHCHCHCHCHC*", "values": "as above"}, {"step": "CHCHCHCHCHC* → CCHCHCHCHC* + H*", "values": "as above"}, {"step": "CCHCHCHCHC* → CCHCHCCHC* + H*", "values": "as above"}, {"step": "CCHCHCCHC* → CCHCHC* + CHC*", "values": "as above"}, {"step": "CHC* → C2* + H*", "times": "3/5", "rev-vdW-DF2": [0.3, 1.2, 2.0, 4.0, 5.5], "r²SCAN+rVV10": [0.21, 1.2, 2.0, 4.0, 5.5], "optB88-vdW": [0.31, 1.24, 1.6, 3.7, 5.2], "RPBE": [0.38, 1.21, 2.0, 4.0, 5.5], "bonds_at_the_saddle": "C–H 1.50 Å", "log10_prefactor": 14.6}, {"step": "2 CHC* → CCHCHC*", "times": "1/5", "values": "as above"}, {"step": "C2* → 2 C*", "times": "3/5", "rev-vdW-DF2": [-0.73, 1.11, 1.5, 3.5, 4.9], "r²SCAN+rVV10": [-0.88, 1.13, 3.4, 4.8], "optB88-vdW": [-0.63, 1.2, 0.5, 2.7, 4.2], "RPBE": [-0.8, 1.32, -0.7, 1.7, 3.4], "bonds_at_the_saddle": "C–C 1.94 Å", "log10_prefactor": 13.3}, {"step": "CCHCHC* + C* → CCHCHCC*", "times": "6/5", "values": "as above"}, {"step": "2 H* → H2*, with no saddle by assumption", "times": "14/5", "values": "as above"}, {"step": "H2* → H2(g)", "times": "14/5", "values": "as above"}, {"step": "Ru* → Ru(s)", "values": "as above"}]}, "by_thermodynamics": {"about": "Each reactant's most favourable overall reaction by itself or with the film, whatever its rate, among the calculated solids and this network's gases, by rev-vdW-DF2's free energy at 300 °C.", "Ru(C6H6)(chd)": {"reaction": "Ru(C6H6)(chd)(g) → Ru(s) + 17/2 C(s) + 7/2 CH4(g)", "electronic energy, and free energy at 200, 300 and 400 °C with each gas at 1 bar, in eV": {"rev-vdW-DF2": [-5.39, -7.0, -7.3, -7.58], "r²SCAN+rVV10": [-5.57, -7.17, -7.47, -7.75], "optB88-vdW": [-5.54, -7.15, -7.45, -7.73], "RPBE": [-4.44, -6.05, -6.35, -6.63]}, "agreement": "The functionals agree on the sign at 300 °C, where they differ by up to 1.12 eV, or 16% of its mean size."}, "Al(CH3)2Cl": {"reaction": "4/3 RuAl(s) + Al(CH3)2Cl(g) → 2/3 Ru2Al3(s) + 1/3 AlCl3(s) + 1/2 C(s) + 3/2 CH4(g)", "electronic energy, and free energy at 200, 300 and 400 °C with each gas at 1 bar, in eV": {"rev-vdW-DF2": [-1.63, -1.45, -1.41, -1.38], "r²SCAN+rVV10": [-1.81, -1.62, -1.59, -1.55], "optB88-vdW": [-1.58, -1.39, -1.36, -1.32], "RPBE": [-1.16, -0.98, -0.95, -0.91]}, "agreement": "The functionals agree on the sign at 300 °C, where they differ by up to 0.64 eV, or 48% of its mean size."}, "H2": "none"}, "decomposition_in_the_gas": {"method": "Single points in Gaussian bases in our DFT code, on PBE0-D3(BJ) structures, for the single steps that a search with the learned potential OrbMol-v2 found likeliest. Saddles have transition-state theory's rates, and bonds that break without one a ceiling, from rejoining at every collision. The rates are for 10 Pa of the vapour in 100 Pa of N2, and are forward ones alone, so less is lost where the products rejoin. Surfaces, chains and routes of several steps aren't counted, and can be far faster. Against 5 measured rates of silanes' and aluminium alkyls' eliminations at high pressure, the rates were off by a mean factor of 18.1 in ωB97M-V, 19.8 in PBE0-D3(BJ) and 86.0 in r²SCAN-D4. As free-energy barriers, in ωB97M-V, 8 differences between them of over 0.2 eV (0.68 on average) were 29% off, and 100% had the right sign. So ωB97M-V missed our pass mark (tenfold, with differences under 50% off and 85% right in sign). No transition metal's rate was checked, nor the slowing at low pressure. These rates aren't in the simulation.", "Ru(C6H6)(chd)": {"fastest_at_400_°C": "Ru(C6H6)(chd) → Ru(chd) + C6H6", "doubts": ["A cyclic diene can pass its hydrogens to the metal and on to another ligand, or lose them as H2, in several steps, which the total lacks.", "Some of these results are doubtful; see the notes after them."], "log10 of a ceiling on the calculated channels' forward rate per second at 200, 300 and 400 °C": {"ωB97M-V": [-14.0, -8.3, -4.3], "PBE0-D3(BJ)": [-14.0, -8.3, -4.3], "r²SCAN-D4": [-15.0, -9.1, -5.0], "ωB97M(2)": [-20.2, -13.4, -8.6], "CCSD(T)": [-17.6, -11.3, -6.8]}, "notes_on_the_results": {"doubts": ["ωB97M-V's energy of Ru(C6H6)(chd) → Ru(chd) + C6H6 is 33 kJ/mol below CCSD(T)'s 338 (both electronic), so the main value is unsure.", "The energy of Ru(C6H6)(chd) → Ru(chd) + C6H6 by ωB97M(2) lies 47 kJ/mol outside the other functionals' 305 to 314 (all electronic). Either side may be wrong."]}}, "Al(CH3)2Cl": {"fastest_at_400_°C": "Al(CH3)2Cl → Al(CH3)Cl + CH3", "doubts": ["Some of these results are doubtful; see the notes after them."], "log10 of a ceiling on the calculated channels' forward rate per second at 200, 300 and 400 °C": {"ωB97M-V": [-21.8, -14.8, -9.9], "PBE0-D3(BJ)": [-19.4, -12.7, -8.2], "r²SCAN-D4": [-18.0, -11.5, -7.2], "ωB97M(2)": [-21.3, -14.4, -9.6], "CCSD(T)": [-20.6, -13.8, -9.1]}, "notes_on_the_results": {"doubts": ["The splitting of Al2(CH3)4Cl2 isn't counted as decomposition. In ωB97M-V, 0.942% of the formula units in 10 Pa are single Al(CH3)2Cl at 100 °C, and 100% at 400 °C. The total lacks their reactions with each other, and the oligomers' own channels."]}}, "H2": {"fastest_at_400_°C": "H2 → 2 H", "log10 of a ceiling on the calculated channels' forward rate per second at 200, 300 and 400 °C": {"ωB97M-V": [-39.8, -31.6, -25.8], "PBE0-D3(BJ)": [-38.0, -30.1, -24.5], "r²SCAN-D4": [-39.4, -31.3, -25.6], "ωB97M(2)": [-39.8, -31.6, -25.8], "CCSD(T)": [-40.2, -31.9, -26.1]}}}}, "simulated_growth": {"about": "Simulated every 25 °C. Growth is the metal's atoms a nm² in the last cycle, and counts from 0.15. It's unlimited, as in chemical vapour deposition, if it's over 30 or if a dose of the precursor by itself still deposits over a quarter as much after 200 to 1,900 s of it, on the shared steps, which lack any traps or routes that this cycle's add. That deposit may then still be changing, by tenfold or more. What one reactant deposits otherwise is named at about that share, and etching is a net loss of the metal. Such rates assume an endless supply of gas. Self-limited growth needn't be saturated, since the cycle may clear the residues that stop a reactant by itself. A window is where growth is self-limited, the metal's share of the deposit is within 9 at.% of the film's, the precursor doesn't go on depositing with its residues, and no foreign solid is named. One is named only if it's favoured at the end of every dose (in unlimited growth, of the precursor's), among the elements and the incomplete set of compounds, nearly all binary, that were calculated. The face also has to hold over one atom a nm² of each of its foreign elements, even if only in whole ligands, so a solid may be favoured within a window too. Of several, the one that gains most for each of its atoms is named, though another may be more stable. Where the cycles swing, and no solid passes that test in all of them, one that passes it in over half of them is named. All four functionals put every checked deposition from a halide, a carbonyl or RuO4 too far uphill, by about half of its enthalpy's mean size, so a lack of growth, or etching, may be false even where they agree.", "doubt": "The precursor's carbon has no sink in the model's main runs, so any that stays shuts the face, and limits the growth by assumption. A lack of deposition by the precursor alone, or a window's upper end, is therefore no sign that it's stable. In the other limit, if its carbon can also become graphite with no barrier, which may be too easy, the precursor alone first goes on depositing at 250 °C in rev-vdW-DF2. Only bare C atoms and chains become graphite, so any other fragments can jam the face, and delay that by over 100 K. At 325 °C in optB88-vdW, where no growth is given, Ru starts to deposit within 200 more cycles, though perhaps not as the pure film. A functional was run so long at one temperature at most, so growth may start late at others too. At 350 °C in optB88-vdW the cycles don't settle, but swing, and their mean is given. Such swings need the model's uniform layer, and may not be real.", "rev-vdW-DF2": {"outcomes": {"50 to 250 °C": "no growth of RuAl", "275 to 350 °C": "no growth of RuAl, with solid C favoured", "375 to 650 °C": "self-limited growth, off the film's composition"}, "°C": [100, 150, 200, 250, 300, 350, 400], "Ru in a cycle": [0, 0, 0, 0, 0, 0, 1.8], "Al in a cycle": [0, 0, 0, 0, 0, 0, 3.6], "Ru from the precursor alone, with no sink for its carbon": [0, 0.02, 0, 0, 0, 0, 0], "Ru from the precursor alone, if its residues can form solids, and its carbon graphite, with no barrier": [0, 0.02, 0, 3.4, 20, 670, 4600], "C left in broken ligands by its first dose": [9.6, 9.6, 15, 20, 20, 20, 18], "at_350_°C_where_the_cycles_give_no_growth": {"left_on_each_nm2": {"CCHCHCHC*": 3.7, "Al(CH3)2*": 3.6, "CCHCHC*": 1.1, "Al(CH3)*": 0.76}, "most_limiting_step": "The face is still slowly filling with C, of which the doses remove less than they bring."}}, "r²SCAN+rVV10": {"outcomes": {"50 to 275 °C": "no growth of RuAl", "300 to 400 °C": "no growth of RuAl, with solid C favoured", "425 to 650 °C": "self-limited growth, off the film's composition"}, "°C": [100, 150, 200, 250, 300, 350, 400], "Ru in a cycle": [0, 0, 0, 0, 0, 0, 0], "Al in a cycle": [0, 0, 0, 0, -0.0087, 0, -0.014], "Ru from the precursor alone, with no sink for its carbon": [0, 0.0062, 0.015, 0, 0, 0, 0], "Ru from the precursor alone, if its residues can form solids, and its carbon graphite, with no barrier": [0, 0.0062, 0.3, 2.5, 4.2, 220, 1700], "still_changing_in_the_last_cycle": "350 and 400 °C", "where_the_film_loses_almost_only_Al,_which_can't_last": "300 to 325 °C", "C left in broken ligands by its first dose": [9.6, 9.6, 11, 18, 20, 20, 20], "at_400_°C_where_the_cycles_give_no_growth": {"left_on_each_nm2": {"CCHCHCHC*": 4.5, "Al(CH3)2*": 3.9, "CCHCHC*": 0.18}}}, "optB88-vdW": {"outcomes": {"50 to 275 °C": "no growth of RuAl", "300 to 325 °C": "no growth of RuAl, with solid C favoured", "350 to 650 °C": "self-limited growth, off the film's composition, with solid C favoured"}, "°C": [100, 150, 200, 250, 300, 350, 400], "Ru in a cycle": [0, 0, 0, 0, 0, 0.96, 1.9], "Al in a cycle": [0, 0, 0, 0, 0.0075, 1.9, 4.0], "Ru from the precursor alone, with no sink for its carbon": [0, 0.02, 0, 0, 0, 0, 0], "Ru from the precursor alone, if its residues can form solids, and its carbon graphite, with no barrier": [0, 0.02, 0, 0, 4.4, 140, 2000], "still_changing_in_the_last_cycle": "325 °C", "where_the_layer_swings_from_cycle_to_cycle_so_that_the_last_ones'_mean_is_given": "350 °C", "C left in broken ligands by its first dose": [9.6, 9.6, 14, 20, 21, 21, 18], "at_325_°C_where_the_cycles_give_no_growth": {"left_on_each_nm2": {"Al*": 8.2, "Al(CH3)*": 5.7, "CCHCHCC*": 2.6, "AlCl*": 1.9}, "Ru in a cycle, as the mean of the last 20 of 200 more": 0.29, "most_limiting_step": "CH3* + H* → CH4*, in the dose and purge of H2. Its barrier on the bare face is 0.73 eV. Made ten times faster both ways, it raises the growth a few cycles later from 0.23 to 1.3, the most of 41 tried that pile up no residue. Over the last 20 of 200 more cycles the mean growth is 1.3 with that haste, and 0.29 without."}}, "RPBE": {"outcomes": {"50 °C": "no growth of RuAl, with solid C favoured", "75 to 175 °C": "no growth of RuAl", "200 to 450 °C": "no growth of RuAl, with solid C favoured", "475 to 650 °C": "no growth of RuAl"}, "°C": [100, 150, 200, 250, 300, 350, 400], "Ru in a cycle": [0, 0, 0, 0, 0, 0, 0], "Al in a cycle": [0, 0.013, 0, 0, 0, 0, 0], "Ru from the precursor alone, with no sink for its carbon": [0, 0, 0, 0, 0, 0, 0], "Ru from the precursor alone, if its residues can form solids, and its carbon graphite, with no barrier": [0, 0, 0, 0, 0, 0, 0], "still_changing_in_the_last_cycle": "50, 150 to 175 and 325 °C", "C left in broken ligands by its first dose": [0, 0, 0, 0, 0, 0, 0], "at_400_°C_where_the_cycles_give_no_growth": {"left_on_each_nm2": {"Al*": 12, "AlCl*": 7.2, "C*": 3.6}, "most_limiting_step": "The face is still slowly filling with C, of which the doses remove less than they bring."}}, "rev-vdW-DF2, if every adsorbate crowds every other": {"50 to 250 °C": "no growth of RuAl", "275 to 300 °C": "no growth of RuAl, with solid C favoured", "325 °C": "self-limited growth, off the film's composition, with solid C favoured", "350 °C": "self-limited growth, with solid C favoured", "375 °C": "self-limited growth, off the film's composition, with solid C favoured", "400 °C": "self-limited growth, with solid C favoured", "425 to 475 °C": "self-limited growth, off the film's composition, with solid C favoured; a dose converts or removes nearly all of the main solid within reach, so the amounts may depend on that assumed depth", "500 °C": "self-limited growth, off the film's composition, with solid C favoured", "525 °C": "self-limited growth, off the film's composition; a dose converts or removes nearly all of the main solid within reach, so the amounts may depend on that assumed depth", "550 to 650 °C": "self-limited growth; a dose converts or removes nearly all of the main solid within reach, so the amounts may depend on that assumed depth"}, "rev-vdW-DF2, if a metal atom can join or leave the film with one halogen, as at a kink": {"50 to 250 °C": "no growth of RuAl", "275 to 350 °C": "no growth of RuAl, with solid C favoured", "375 to 650 °C": "self-limited growth, off the film's composition"}}, "one_simulated_cycle": {"about": "Cycle 30 of rev-vdW-DF2's simulation at 400 °C, on each nm². Only the largest amounts are given.", "doses": [{"dose": "Ru(C6H6)(chd)", "gases_given_off_less_taken_up": {"H2(g)": 5.0, "Ru(C6H6)(chd)(g)": -1.8, "C6H6(g)": 1.8}, "left_after_its_purge": {"Al*": 8.9, "AlCl*": 3.2, "CCHCHCC*": 2.3, "C*": 1.6, "AlH*": 0.051}, "change_in_solids": {"RuAl2(s)": 1.8, "Ru2Al3(s)": 0.023}}, {"dose": "Al(CH3)2Cl", "gases_given_off_less_taken_up": {"H2(g)": 11, "Al(CH3)2Cl(g)": -9.1, "AlCl(g)": 3.1, "CH3(g)": 2.3, "AlCl3(g)": 1.4, "Al(CH3)Cl2(g)": 0.94, "AlH(CH3)2(g)": 0.023}, "left_after_its_purge": {"Al*": 7.9, "Al(CH3)*": 4.7, "CCHCHCHC*": 4.0, "AlCl*": 3.2, "CCHCHCHCC*": 0.44, "CCHCHCC*": 0.21}, "change_in_solids": {}}, {"dose": "H2", "gases_given_off_less_taken_up": {"H2(g)": -25, "CH4(g)": 13, "C2H4(g)": 5.8, "C6H6(g)": 0.12}, "left_after_its_purge": {"Al*": 12, "AlCl*": 3.2, "C*": 2.6, "AlH*": 0.35}, "change_in_solids": {"RuAl2(s)": -0.12, "Ru4Al13(s)": 0.045, "Ru2Al3(s)": -0.034}}]}, "simulated_window_up_to_400_°C": {"rev-vdW-DF2": "none", "r²SCAN+rVV10": "none", "optB88-vdW": "none", "RPBE": "none", "agreement": "No functional has one.", "rev-vdW-DF2, if every adsorbate crowds every other": "none", "rev-vdW-DF2, if a metal atom can join or leave the film with one halogen, as at a kink": "none", "self-limited growth, without the window's other conditions": {"rev-vdW-DF2": "375 to 400 °C", "r²SCAN+rVV10": "none", "optB88-vdW": "350 to 400 °C", "RPBE": "none"}}}